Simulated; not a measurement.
{"reaction": "MgClBr → MgCl + Br", "what": "Loss of Br from bromochloromagnesium as a radical, in the gas", "about": "Each species is calculated as one uncharged molecule in vacuum, in its lowest form found, whatever its form in a real solid, liquid or vapour. Molecules are chosen to fill series, and some have never been made.", "series": ["Loss of Br from MClBr as a radical, in the gas", "Loss of X from MgClX as a radical, in the gas", "Loss of Br from MgBrZ as a radical, in the gas"], "method": {"program": "The DFT code, in Gaussian basis sets, with all electrons and scalar relativity (X2C).", "structures": "Shapes, conformers and spins were searched with the learned potential OrbMol-v2. The lowest few of each spin were then relaxed in PBE0-D3(BJ), which also gave the harmonic vibrations. That used x2c-TZVPPall on C and H, and the energies' basis on other atoms.", "energies": "Single points on those structures, each with a search for lower electronic states, in x2c-TZVPPall (quadruple zeta from K on) with added diffuse functions, and with no counterpoise correction. Open shells are unrestricted, and so is a singlet where that lowers it. Each species has the spin that is lowest in ωB97M-V, which is the main method. ωB97M(2) is a double hybrid.", "CCSD(T)": "On restricted Hartree–Fock orbitals, in x2c-TZVPPall, plus MP2's change on going to x2c-QZVPPall with added diffuse functions. Hf to Hg instead have cc-pwCVTZ-PP and cc-pwCVQZ-PP, with core potentials. The valence is correlated, with any shells just under it, and the rest is frozen. It isn't extrapolated to a complete basis.", "thermal_terms": "An ideal gas at 1 bar, of rigid rotors with PBE0-D3(BJ)'s unscaled harmonic vibrations. The entropy of modes under about 100 cm⁻¹ is damped by Grimme's formula. Only one conformer counts, so entropies and free energies of floppy molecules are rough. All the methods share these terms, and the spin–orbit shift.", "charges_and_bond_orders": "Intrinsic charges and spin populations come from the DFT code's own form of intrinsic atomic orbitals, and bond orders are Wiberg–Mayer indices in similar orbitals.", "spin_orbit_coupling": "Only degenerate radicals' first-order lowering is counted, from their PBE0 orbitals, or for a free atom from the DFT code's built-in PBE atom."}, "check_against_measurements": "This reaction counts as unchecked, as the check had too few cases like it. On 36 measured main-group bond enthalpies (nearly all to H, halogens or alkyls, and none of them to Ga or In), ωB97M-V is off by a mean of 10 kJ/mol (3.1%), and passes the marks that were set beforehand.", "check_of_the_search": "Of 139 random reactions that were searched again, with 2.5 times the effort and other random starts, 0 of 263 species and 2 of 32 saddles came out over 4 kJ/mol lower. The largest fall in a barrier was 41 kJ/mol (13%). The reaction enthalpies moved by a mean of 0.1 kJ/mol (0.04%). That leaves out 1 whose repeat hadn't ended.", "products_less_reactants": {"enthalpy_at_298_K_kJ_per_mol": {"ωB97M-V": 397.9, "PBE0-D3(BJ)": 388.9, "r²SCAN-D4": 396.4, "ωB97M(2)": 389.1, "CCSD(T)": 397.9}, "agreement": "The 5 values agree on its sign. They span 9 kJ/mol, or 2% of ωB97M-V's.", "its_parts_kJ_per_mol": {"ωB97M-V electronic energy": 415.5, "spin–orbit shift": -15.4, "PBE0-D3(BJ) zero-point energy": -3.5, "heating to 298 K": 1.4}, "PBE0-D3(BJ)_entropy_at_298_K_J_per_mol_K": 122, "ωB97M-V_Gibbs_energy_at_1_bar_kJ_per_mol": {"298 K": 362, "500 K": 336, "700 K": 311}, "D3(BJ)_dispersion's_part_of_PBE0's_value_kJ_per_mol": 2.7}, "the_broken_bond_in_PBE0-D3(BJ)": {"ligand": "Br", "distances_Å": {"Mg–Br": 2.312}, "bond_order": 0.44, "relaxed_force_constant_N_per_m": 179, "ligand's_intrinsic_charge_e": -0.77, "ligand's_Bader_charge_e": -0.83, "electronic_energy_to_part_the_unrelaxed_fragments_kJ_per_mol": 406, "their_relaxation_afterwards_kJ_per_mol": {"the rest": -1, "the ligand": 0}}, "ceilings_on_the_rate": {"method": "A rough ceiling, as no path was searched: the equilibrium constant, times the rate at which the two products would rejoin if every collision of hard spheres 5 Å across did so, and at most kT/h. A barrier to rejoining, a change of spin or the need to line up makes the real rate lower, perhaps by powers of ten. It's the forward rate alone, in the high-pressure limit, so a small molecule at a reactor's pressure can be far slower, and a surface far faster. The rates aren't checked against measurements, and an error of 10 kJ/mol changes one 8-fold at 300 °C. The methods share their entropies, whose error can be tenfold too, and isn't in the spread.", "200 °C": {"log10_of_the_rate_per_s": {"ωB97M-V": -27.7, "PBE0-D3(BJ)": -26.7, "r²SCAN-D4": -27.5, "ωB97M(2)": -26.7, "CCSD(T)": -27.7}, "spread_across_methods_in_powers_of_ten": 1.0, "in_ωB97M-V": {"set_by": "the products' parting", "ΔH_kJ_per_mol": 397, "log10_of_the_prefactor_of_exp(−ΔH/RT)_per_s": 16.2}}, "300 °C": {"log10_of_the_rate_per_s": {"ωB97M-V": -20.0, "PBE0-D3(BJ)": -19.2, "r²SCAN-D4": -19.9, "ωB97M(2)": -19.2, "CCSD(T)": -20.0}, "spread_across_methods_in_powers_of_ten": 0.8, "in_ωB97M-V": {"set_by": "the products' parting", "ΔH_kJ_per_mol": 397, "log10_of_the_prefactor_of_exp(−ΔH/RT)_per_s": 16.2}}, "400 °C": {"log10_of_the_rate_per_s": {"ωB97M-V": -14.6, "PBE0-D3(BJ)": -14.0, "r²SCAN-D4": -14.5, "ωB97M(2)": -14.0, "CCSD(T)": -14.6}, "spread_across_methods_in_powers_of_ten": 0.7, "in_ωB97M-V": {"set_by": "the products' parting", "ΔH_kJ_per_mol": 397, "log10_of_the_prefactor_of_exp(−ΔH/RT)_per_s": 16.1}}}, "species": [{"species": "MgClBr", "name": "bromochloromagnesium", "formula": "BrClMg", "spin": "singlet", "starts_relaxed": {"by the learned potential": 8, "by DFT, until clearly higher": 3}, "in_PBE0-D3(BJ)": {"bonds_to_the_centre": [{"ligand": "Cl", "count": 1, "distances_Å": {"Mg–Cl": 2.169}, "bond_order": 0.38, "relaxed_force_constant_N_per_m": 210, "ligand's_intrinsic_charge_e": -0.8}, {"ligand": "Br", "count": 1, "distances_Å": {"Mg–Br": 2.312}, "bond_order": 0.44, "relaxed_force_constant_N_per_m": 179, "ligand's_intrinsic_charge_e": -0.77}], "angles_degrees": {"Br–Mg–Cl": [180]}, "centre's_charge_e": {"intrinsic": 1.57, "Bader": 1.68}, "dipole_moment_D": 0.21, "highest_filled_level_eV": -8.52, "orbital_gap_eV": 6.66, "zero_point_energy_kJ_per_mol": 6.2, "entropy_at_298_K_J_per_mol_K": 287, "strongest_harmonic_infrared_bands_[cm⁻¹,km/mol]": [[103, 89], [255, 1], [581, 147]], "atoms_Å": "Mg 0.000 0.000 0.000; Cl 2.011 -0.214 0.784; Br -2.144 0.228 -0.836"}}, {"species": "MgCl", "name": "magnesium monochloride", "formula": "ClMg", "spin": "doublet", "⟨S²⟩_in_ωB97M-V": 0.751, "starts_relaxed": {"by the learned potential": 8, "by DFT, until clearly higher": 1}, "in_PBE0-D3(BJ)": {"bonds_to_the_centre": [{"ligand": "Cl", "count": 1, "distances_Å": {"Mg–Cl": 2.211}, "bond_order": 0.33, "relaxed_force_constant_N_per_m": 173, "ligand's_intrinsic_charge_e": -0.87}], "centre's_charge_e": {"intrinsic": 0.87, "Bader": 0.87}, "centre's_intrinsic_spin_population": 0.88, "dipole_moment_D": 3.41, "highest_filled_level_eV": -5.79, "orbital_gap_eV": 2.95, "zero_point_energy_kJ_per_mol": 2.7, "entropy_at_298_K_J_per_mol_K": 234, "strongest_harmonic_infrared_bands_[cm⁻¹,km/mol]": [[452, 73]], "atoms_Å": "Mg 0.000 0.000 0.000; Cl 0.024 0.766 2.074"}}, {"species": "Br", "name": "bromine atom", "formula": "Br", "smiles": "[Br]", "spin": "doublet", "⟨S²⟩_in_ωB97M-V": 0.752}], "run_times": ["search over shapes, conformers and spins, with the learned potential OrbMol-v2, 2 runs (2 to 3 atoms): 18 s each on 4 vCPUs (AMD EPYC).", "PBE0-D3(BJ) relaxations and vibrations, in the DFT code, 3 runs (1 to 3 atoms): 7 to 47 s each on 4 vCPUs (AMD EPYC, Intel Xeon).", "single points in four functionals, with PBE0's charges and bond orders, in the DFT code, 3 runs (1 to 3 atoms): 12 to 24 s each on 4 vCPUs (AMD EPYC, Intel Xeon).", "CCSD(T) in a triple-zeta basis, and MP2 in a quadruple-zeta one, in the DFT code, 3 runs (1 to 3 atoms): 4 to 9 s each on 4 vCPUs (AMD EPYC).", "PBE0-D3(BJ) single points of the two unrelaxed fragments, in the DFT code (2 atoms): 6 s on 4 vCPUs (AMD EPYC)."]}